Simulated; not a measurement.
{"formula": "TiMnFeSb", "space_group": "F-43m", "property": "orbital make-up of the electronic states", "method": {"name": "r²SCAN, with Löwdin's projections of the states", "program": "our DFT code", "known_error": "In our tests on 61 crystals, our DFT code and VASP agreed within 0.05 eV on a centre and 1 point on a share nine times in ten, but another choice of orbitals often changes a share by 10 to 60% of itself, and typically moves a centre by 0.1 eV, or by 0.3 for an early metal's d and 0.7 for a metal's p."}, "notes": ["Our DFT code projects the states on free atoms' orbitals, made orthogonal by Löwdin's method, and our own script averages over energy, so counts and shares are approximate.", "A shell's centre is the mean energy of the middle 80% of its filled states, over all its element's atoms, and its marks are the means around their 10% and 90% points. Its count includes its share of the bonds, so a formally empty shell has one too.", "Energies are from the Fermi level, and states are counted down to −12 eV, or −17 for Ti 3d, Sb 5s and Sb 5p. A shell may have gaps between its marks, so its centre is a mean and needn't be a level. Weight in a distant band can pull a mark far out, and the centre too.", "Densities of states are of both spins, and are converged to about 5%, except beside narrow peaks and in dips. Those at the Fermi level are averaged over about 0.1 eV, so beside a steep edge they take in its tail.", "The rest of the states lies in shells that aren't named, such as most elements' outer s, or in no orbital, as between the atoms. Most metals' empty p shells aren't projected on, so their neighbours' counts and shares take in part of that weight.", "These states are calculated without spin–orbit coupling, which would split Sb 5p.", "The remaining notes are on the crystal's structure and ground state.", "r²SCAN puts the magnetic metals Cr, Fe and Co too low in energy beside many of their compounds, so one that has been made can seem unstable, most of all where that element is among its competing phases.", "r²SCAN can give a metal moments that are too large, or that the real one lacks, and can choose the wrong order."], "values": {"filled_shells": {"Ti 3d": {"electrons_per_atom": 3.1, "centre_eV": -2.19, "lower_mark_eV": -5.2, "upper_mark_eV": -0.8}, "Mn 3d": {"electrons_per_atom": 5.9, "centre_eV": -2.84, "lower_mark_eV": -4.7, "upper_mark_eV": -1.0}, "Fe 3d": {"electrons_per_atom": 6.9, "centre_eV": -2.73, "lower_mark_eV": -4.5, "upper_mark_eV": -0.9}, "Sb 5s": {"electrons_per_atom": 1.5, "centre_eV": -11.43, "lower_mark_eV": -12.1, "upper_mark_eV": -8.1}, "Sb 5p": {"electrons_per_atom": 3.9, "centre_eV": -5.07, "lower_mark_eV": -6.9, "upper_mark_eV": -2.0}}, "states_at_the_fermi_level_per_eV_per_atom": 0.88, "mean_states_per_eV_per_atom_in_ranges_from_the_fermi_level": {"−1.5 to 0 eV": 0.64, "−0.3 to 0 eV": 0.55, "0 to 0.3 eV": 0.94, "0 to 1.5 eV": 0.82}, "shares_at_the_fermi_level_percent": {"Mn 3d": 43, "Fe 3d": 31, "Ti 3d": 14, "Sb 5p": 2, "the rest": 10}, "states_at_the_fermi_level_per_eV_per_atom_of_its_element": {"Ti 3d": 0.48, "Mn 3d": 1.5, "Fe 3d": 1.09, "Sb 5s": 0.012, "Sb 5p": 0.057}}, "structure": {"cell": {"a": 6.253}, "sites": [["Ti", "4a", 0, 0, 0], ["Mn", "4c", 0.25, 0.25, 0.25], ["Fe", "4d", 0.75, 0.75, 0.75], ["Sb", "4b", 0.5, 0.5, 0.5]], "relaxed_in": "r²SCAN", "starting_structure": "a calculated one from the Open Quantum Materials Database"}, "ground_state": {"method": "r²SCAN", "program": "our DFT code", "energy_above_hull_meV_per_atom": 170, "magnetic_order": "ferrimagnetic"}, "notes_on_the_results": {"notes": ["Within 1.5 eV of the Fermi level the density of states, per eV and atom and averaged over about 0.1 eV, is highest (1.77) at the upper end of that range. Within 1.5 eV of the Fermi level it is lowest (0.30) at −0.55 eV."]}, "run_times": {"this_property": ["Our DFT code, r²SCAN single point with density of states (4 atoms, 10×10×10 k-mesh, 18×18×18 k-mesh for the density of states, spin-polarised): 50 s on 4 vCPUs (AMD EPYC)."]}}